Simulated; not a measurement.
{"material": "amorphous SrO on SiGe", "family": "amorphous insulators on silicon, germanium and other cubic channels", "design": {"channel": "SiGe", "host": "Sr", "guest": null, "share": 0.3, "nitrogen": 0}, "what": "one periodic stack of amorphous SrO and SiGe(001), with two interfaces", "formula": "Sr58Ge44O74Si44", "method": "A stack is periodic, with two abrupt interfaces on SiGe(001), and has no native oxide, interlayer, hydrogen or fixed charge. The insulator has just enough extra anions to take the electrons of the faces' cut bonds. The channel is an unstrained, ordered cell of eight atoms, and not a random alloy. The insulator was melted and quenched between the faces by the learned potential PET-MAD, with every mass set to 25 u, under restraints that keep the channel whole, its back bonds free of anions, the anions apart and the film unpolarised. Then r²SCAN relaxed it for up to about eight steps at one k-point, with the channel's inner planes held, and lined up the two sides by the potentials at their atoms. The insulator's edges are medians over 6 cells of the glass alone, which PET-MAD quenched and r²SCAN relaxed. They are from PBE0 with 1/ε∞ of exact exchange, in one snapshot of PET-MAD's zero-point and 300 K vibrations. The channel's edges are HSE06's at r²SCAN's lattice, with the valence edge raised as spin–orbit coupling raises r²SCAN's. The code is our DFT code, but for the channel's lattice and spin–orbit shift and the glass's ε∞, which are VASP's.", "check_against_measurements": {"summary": "This method failed its check, against internal photoemission from one group on 12 channels and photoemission from seven groups on silicon. Between channels, a change in the insulator's conduction edge over the channel's valence edge was 0.68 eV off (root mean square), where 0.5 was allowed and predicting no change gives 0.70. A change of insulator was 0.69 eV off for electrons, against 0.64, and 0.87 for holes, against 0.92. Without silica, both were about twice as far off as predicting no change. Against internal photoemission, the conduction edges of insulators other than silica lay 0.5 eV too low on silicon, on average, and 0.5 eV too high on germanium. Barriers for holes were 0.7 eV too high on average, and Al₂O₃'s and HfO₂'s on silicon 0.9 to 2.3 eV too high. Nine of the alloy channels weren't compared, SiGe among them. The channel's gap, which the barrier for electrons subtracts, is unchecked, as are the density, the permittivity and the bonds.", "properties": {}}, "caveats": ["The potential feels no long-range field, and it sets where the ions near the interface end up, and so the interface's dipole. Melting eight pairs again in r²SCAN moved their mean barriers by up to 0.7 eV, and the standard errors leave that out.", "A stack has a gap if r²SCAN gives it over 0.3 eV at its one k-point. The others are averaged in, and the mean is unsound if they are the majority.", "By our own rule, a cell is partly crystallised if its cations' strongest Bragg peak is over half a perfect crystal's. Glassy ones have 0.15 to 0.4 of it, and some lie between.", "The hybrid's gaps of these glasses can miss those of real films by about 2 eV either way. Silica's is 9.9 eV against a measured 8.9 (Afanas'ev and Stesmans, 2000)."], "this_stack": {"electron_barrier_ev": 0.922, "hole_barrier_ev": 2.323, "r2scan_gap_at_one_k_point_ev": 1.108}, "mean_of_all_stacks": {"electron_barrier_ev": 1.232, "hole_barrier_ev": 2.012, "percent_with_a_gap": 100.0}, "partly_crystallised": false, "strongest_bragg_peak_of_the_cations": 0.39, "mean_atom_of_the_channel_faces": {"bonds_to_insulator_anions": 2.0, "bonds_to_insulator_cations": 0.0, "bonds_along_the_face": 0.0, "share_with_under_four_bonds": 0.0}, "largest_force_left_ev_angstrom": 0.373, "quench_ps": 13.8, "structure_from_learned_potential": {"lattice_angstrom": [[11.106, 0.0, 0.0], [0.0, 11.106, 0.0], [0.0, 0.0, 37.282]], "sites_fractional": [["Si", 0.9888, 0.9742, 0.3706], ["Ge", 0.2619, 0.2628, 0.3682], ["Si", 0.9802, 0.4734, 0.3809], ["Ge", 0.2789, 0.7652, 0.3694], ["Si", 0.4886, 0.9735, 0.3724], ["Ge", 0.7681, 0.2617, 0.3741], ["Si", 0.4973, 0.4672, 0.3699], ["Ge", 0.7597, 0.7679, 0.3737], ["Si", 0.1118, 0.3789, 0.3368], ["Ge", 0.3848, 0.1176, 0.3352], ["Si", 0.1244, 0.8683, 0.3339], ["Ge", 0.3952, 0.6213, 0.3348], ["Si", 0.633, 0.3674, 0.3333], ["Ge", 0.8872, 0.1241, 0.3366], ["Si", 0.6245, 0.875, 0.334], ["Ge", 0.8842, 0.6198, 0.3405], ["Si", 0.0037, 0.2506, 0.2981], ["Ge", 0.2469, 0.0005, 0.2982], ["Si", 0.0011, 0.7435, 0.2988], ["Ge", 0.2467, 0.5035, 0.2996], ["Si", 0.5045, 0.247, 0.2976], ["Ge", 0.7492, 0.0055, 0.2986], ["Si", 0.507, 0.7506, 0.2969], ["Ge", 0.7523, 0.5049, 0.2992], ["Si", 0.1223, 0.125, 0.2607], ["Ge", 0.3778, 0.375, 0.2607], ["Si", 0.1223, 0.625, 0.2607], ["Ge", 0.3778, 0.875, 0.2607], ["Si", 0.6223, 0.125, 0.2607], ["Ge", 0.8778, 0.375, 0.2607], ["Si", 0.6223, 0.625, 0.2607], ["Ge", 0.8778, 0.875, 0.2607], ["Si", 0.0027, 0.0, 0.2234], ["Ge", 0.2472, 0.25, 0.2234], ["Si", 0.0027, 0.5, 0.2234], ["Ge", 0.2472, 0.75, 0.2234], ["Si", 0.5027, 0.0, 0.2234], ["Ge", 0.7472, 0.25, 0.2234], ["Si", 0.5027, 0.5, 0.2234], ["Ge", 0.7472, 0.75, 0.2234], ["Si", 0.1223, 0.375, 0.1862], ["Ge", 0.3778, 0.125, 0.1862], ["Si", 0.1223, 0.875, 0.1862], ["Ge", 0.3778, 0.625, 0.1862], ["Si", 0.6223, 0.375, 0.1862], ["Ge", 0.8778, 0.125, 0.1862], ["Si", 0.6223, 0.875, 0.1862], ["Ge", 0.8778, 0.625, 0.1862], ["Si", 0.0027, 0.25, 0.1489], ["Ge", 0.2472, 0.0, 0.1489], ["Si", 0.0027, 0.75, 0.1489], ["Ge", 0.2472, 0.5, 0.1489], ["Si", 0.5027, 0.25, 0.1489], ["Ge", 0.7472, 0.0, 0.1489], ["Si", 0.5027, 0.75, 0.1489], ["Ge", 0.7472, 0.5, 0.1489], ["Si", 0.1223, 0.125, 0.1117], ["Ge", 0.3778, 0.375, 0.1117], ["Si", 0.1223, 0.625, 0.1117], ["Ge", 0.3778, 0.875, 0.1117], ["Si", 0.6223, 0.125, 0.1117], ["Ge", 0.8778, 0.375, 0.1117], ["Si", 0.6223, 0.625, 0.1117], ["Ge", 0.8778, 0.875, 0.1117], ["Si", 0.006, 0.9993, 0.0733], ["Ge", 0.2504, 0.2484, 0.0734], ["Si", 0.0019, 0.5037, 0.075], ["Ge", 0.2534, 0.7446, 0.0745], ["Si", 0.5006, 0.0047, 0.0748], ["Ge", 0.7519, 0.2467, 0.0748], ["Si", 0.5044, 0.5011, 0.0727], ["Ge", 0.7476, 0.7497, 0.0735], ["Si", 0.1264, 0.3822, 0.0389], ["Ge", 0.3909, 0.135, 0.0348], ["Si", 0.1328, 0.8723, 0.0378], ["Ge", 0.3868, 0.6314, 0.0339], ["Si", 0.6325, 0.3748, 0.0376], ["Ge", 0.8854, 0.1288, 0.0359], ["Si", 0.6189, 0.8801, 0.0386], ["Ge", 0.8861, 0.6327, 0.0366], ["Si", 0.994, 0.2778, 0.0011], ["Ge", 0.2785, 0.9815, 0.0009], ["Si", 0.0301, 0.7379, 0.9997], ["Ge", 0.2362, 0.5189, 0.9986], ["Si", 0.5377, 0.245, 0.997], ["Ge", 0.7315, 0.0176, 0.0013], ["Si", 0.4936, 0.7781, 0.9977], ["Ge", 0.7769, 0.4835, 0.0007], ["Sr", 0.9461, 0.6997, 0.6798], ["O", 0.0543, 0.0126, 0.407], ["Sr", 0.2476, 0.5356, 0.6918], ["Sr", 0.9441, 0.081, 0.7708], ["Sr", 0.4506, 0.3843, 0.6189], ["O", 0.3628, 0.1708, 0.8925], ["O", 0.5289, 0.1874, 0.653], ["O", 0.3787, 0.379, 0.3712], ["O", 0.3599, 0.175, 0.5676], ["O", 0.0996, 0.2442, 0.5014], ["O", 0.9777, 0.3154, 0.5867], ["Sr", 0.3492, 0.6877, 0.792], ["O", 0.7083, 0.2171, 0.4159], ["Sr", 0.5611, 0.1331, 0.5215], ["O", 0.231, 0.0287, 0.6449], ["O", 0.7032, 0.7565, 0.417], ["O", 0.5078, 0.6825, 0.5043], ["Sr", 0.6729, 0.2233, 0.7045], ["Sr", 0.0368, 0.4597, 0.4878], ["Sr", 0.7853, 0.735, 0.9356], ["O", 0.0966, 0.0988, 0.8228], ["Sr", 0.6927, 0.6228, 0.6292], ["O", 0.7694, 0.0287, 0.723], ["O", 0.3505, 0.8604, 0.5697], ["Sr", 0.2318, 0.2633, 0.848], ["O", 0.1993, 0.7034, 0.6445], ["Sr", 0.9832, 0.3877, 0.6599], ["O", 0.1143, 0.6243, 0.987], ["O", 0.7249, 0.7222, 0.6997], ["O", 0.7192, 0.2888, 0.8698], ["O", 0.3851, 0.1853, 0.8036], ["O", 0.9108, 0.5654, 0.6283], ["O", 0.0449, 0.8483, 0.7181], ["O", 0.4846, 0.3174, 0.9638], ["O", 0.629, 0.1372, 0.9828], ["O", 0.25, 0.4881, 0.4842], ["O", 0.894, 0.3759, 0.9869], ["Sr", 0.729, 0.7154, 0.4827], ["O", 0.0416, 0.9954, 0.5627], ["Sr", 0.4391, 0.0332, 0.6135], ["O", 0.7803, 0.7459, 0.5509], ["O", 0.5868, 0.9931, 0.8818], ["Sr", 0.8392, 0.4549, 0.7596], ["Sr", 0.5489, 0.5944, 0.7148], ["Sr", 0.7877, 0.5151, 0.8625], ["O", 0.2598, 0.4682, 0.8078], ["O", 0.1727, 0.8011, 0.8118], ["O", 0.7412, 0.5275, 0.9571], ["O", 0.025, 0.5045, 0.7159], ["Sr", 0.3095, 0.3075, 0.513], ["O", 0.733, 0.1147, 0.563], ["Sr", 0.7474, 0.9781, 0.4396], ["Sr", 0.059, 0.799, 0.435], ["Sr", 0.1633, 0.1983, 0.6014], ["O", 0.497, 0.5596, 0.6542], ["O", 0.3458, 0.6917, 0.7276], ["O", 0.6446, 0.6494, 0.8871], ["O", 0.8665, 0.3846, 0.392], ["Sr", 0.7131, 0.8508, 0.7584], ["O", 0.6073, 0.9456, 0.4903], ["Sr", 0.9394, 0.1743, 0.5392], ["Sr", 0.1281, 0.3528, 0.7606], ["O", 0.0672, 0.376, 0.8774], ["Sr", 0.555, 0.4914, 0.5319], ["Sr", 0.6994, 0.9129, 0.6708], ["Sr", 0.5658, 0.829, 0.5457], ["Sr", 0.2938, 0.2032, 0.6885], ["O", 0.8942, 0.8532, 0.4718], ["O", 0.3956, 0.8787, 0.9828], ["O", 0.631, 0.4077, 0.7412], ["Sr", 0.0051, 0.0162, 0.9493], ["Sr", 0.0138, 0.9169, 0.8502], ["O", 0.3579, 0.5273, 0.5728], ["Sr", 0.5334, 0.1751, 0.8513], ["Sr", 0.01, 0.7416, 0.774], ["O", 0.2123, 0.3576, 0.6424], ["O", 0.7813, 0.9653, 0.9599], ["O", 0.5599, 0.7209, 0.9642], ["Sr", 0.2799, 0.5026, 0.4241], ["O", 0.0663, 0.6078, 0.5408], ["O", 0.1403, 0.1256, 0.7321], ["O", 0.8483, 0.2278, 0.6674], ["Sr", 0.9279, 0.2336, 0.8507], ["Sr", 0.0863, 0.5641, 0.8453], ["O", 0.3788, 0.8845, 0.3851], ["O", 0.8791, 0.8834, 0.3841], ["Sr", 0.6996, 0.4129, 0.4489], ["Sr", 0.4373, 0.3687, 0.7753], ["Sr", 0.4736, 0.2146, 0.4331], ["O", 0.246, 0.7126, 0.4123], ["O", 0.5317, 0.4852, 0.4111], ["Sr", 0.1389, 0.5263, 0.5972], ["O", 0.5413, 0.3199, 0.4888], ["O", 0.2525, 0.2551, 0.4155], ["Sr", 0.9971, 0.8123, 0.5243], ["O", 0.941, 0.6279, 0.8949], ["O", 0.5479, 0.7829, 0.7944], ["Sr", 0.3976, 0.7024, 0.6147], ["O", 0.0462, 0.5197, 0.4166], ["Sr", 0.0235, 0.479, 0.9333], ["O", 0.0598, 0.2298, 0.9658], ["O", 0.8669, 0.8917, 0.8024], ["Sr", 0.7531, 0.2633, 0.6095], ["O", 0.2573, 0.4686, 0.9545], ["O", 0.9212, 0.0524, 0.8924], ["O", 0.5961, 0.8488, 0.6158], ["Sr", 0.2486, 0.0279, 0.7859], ["Sr", 0.5391, 0.5306, 0.9335], ["Sr", 0.4093, 0.9744, 0.9161], ["O", 0.5424, 0.0183, 0.4099], ["Sr", 0.2515, 0.0011, 0.5322], ["Sr", 0.1591, 0.1119, 0.454], ["O", 0.6573, 0.4496, 0.5883], ["Sr", 0.2772, 0.2519, 0.9461], ["Sr", 0.7288, 0.1204, 0.9145], ["O", 0.8061, 0.5048, 0.4963], ["Sr", 0.1142, 0.8787, 0.614], ["Sr", 0.8607, 0.5382, 0.5616], ["Sr", 0.8038, 0.9244, 0.5868], ["Sr", 0.2409, 0.849, 0.6972], ["Sr", 0.6563, 0.8206, 0.8478], ["O", 0.9282, 0.2841, 0.7839], ["O", 0.317, 0.37, 0.7253], ["O", 0.1903, 0.8545, 0.487], ["O", 0.9778, 0.8042, 0.9656], ["Sr", 0.9705, 0.0449, 0.6881], ["O", 0.9034, 0.8967, 0.6433], ["O", 0.9097, 0.5774, 0.8074], ["O", 0.362, 0.0973, 0.4796], ["Sr", 0.4257, 0.8835, 0.4572], ["O", 0.2333, 0.0294, 0.9578], ["Sr", 0.2859, 0.6619, 0.5202]]}, "structure_after_r2scan": {"lattice_angstrom": [[11.106, 0.0, 0.0], [0.0, 11.106, 0.0], [0.0, 0.0, 37.282]], "sites_fractional": [["Si", 0.98, 0.9706, 0.3693], ["Ge", 0.2561, 0.2701, 0.3679], ["Si", 0.9715, 0.4794, 0.38], ["Ge", 0.2674, 0.7655, 0.37], ["Si", 0.4758, 0.9766, 0.3715], ["Ge", 0.7639, 0.2638, 0.375], ["Si", 0.4898, 0.4739, 0.3712], ["Ge", 0.7474, 0.7709, 0.3724], ["Si", 0.1076, 0.3828, 0.3367], ["Ge", 0.3758, 0.1228, 0.335], ["Si", 0.1176, 0.8664, 0.3331], ["Ge", 0.3867, 0.6229, 0.3354], ["Si", 0.6266, 0.3698, 0.3349], ["Ge", 0.8819, 0.1264, 0.3369], ["Si", 0.6157, 0.8785, 0.3335], ["Ge", 0.8739, 0.6223, 0.3401], ["Si", 0.0019, 0.2505, 0.2981], ["Ge", 0.244, 0.9983, 0.2978], ["Si", 0.9969, 0.7411, 0.2981], ["Ge", 0.245, 0.5024, 0.2991], ["Si", 0.5025, 0.2476, 0.2979], ["Ge", 0.747, 0.0044, 0.2984], ["Si", 0.5027, 0.7491, 0.2969], ["Ge", 0.7483, 0.5012, 0.2989], ["Si", 0.1223, 0.125, 0.2607], ["Ge", 0.3778, 0.375, 0.2607], ["Si", 0.1223, 0.625, 0.2607], ["Ge", 0.3778, 0.875, 0.2607], ["Si", 0.6223, 0.125, 0.2607], ["Ge", 0.8778, 0.375, 0.2607], ["Si", 0.6223, 0.625, 0.2607], ["Ge", 0.8778, 0.875, 0.2607], ["Si", 0.0027, 0.0, 0.2234], ["Ge", 0.2472, 0.25, 0.2234], ["Si", 0.0027, 0.5, 0.2234], ["Ge", 0.2472, 0.75, 0.2234], ["Si", 0.5027, 0.0, 0.2234], ["Ge", 0.7472, 0.25, 0.2234], ["Si", 0.5027, 0.5, 0.2234], ["Ge", 0.7472, 0.75, 0.2234], ["Si", 0.1223, 0.375, 0.1862], ["Ge", 0.3778, 0.125, 0.1862], ["Si", 0.1223, 0.875, 0.1862], ["Ge", 0.3778, 0.625, 0.1862], ["Si", 0.6223, 0.375, 0.1862], ["Ge", 0.8778, 0.125, 0.1862], ["Si", 0.6223, 0.875, 0.1862], ["Ge", 0.8778, 0.625, 0.1862], ["Si", 0.0027, 0.25, 0.1489], ["Ge", 0.2472, 0.0, 0.1489], ["Si", 0.0027, 0.75, 0.1489], ["Ge", 0.2472, 0.5, 0.1489], ["Si", 0.5027, 0.25, 0.1489], ["Ge", 0.7472, 0.0, 0.1489], ["Si", 0.5027, 0.75, 0.1489], ["Ge", 0.7472, 0.5, 0.1489], ["Si", 0.1223, 0.125, 0.1117], ["Ge", 0.3778, 0.375, 0.1117], ["Si", 0.1223, 0.625, 0.1117], ["Ge", 0.3778, 0.875, 0.1117], ["Si", 0.6223, 0.125, 0.1117], ["Ge", 0.8778, 0.375, 0.1117], ["Si", 0.6223, 0.625, 0.1117], ["Ge", 0.8778, 0.875, 0.1117], ["Si", 0.0051, 0.9988, 0.0736], ["Ge", 0.2502, 0.2482, 0.0736], ["Si", 0.0014, 0.5036, 0.0752], ["Ge", 0.2527, 0.7447, 0.0744], ["Si", 0.5003, 0.0041, 0.0747], ["Ge", 0.7515, 0.2467, 0.0751], ["Si", 0.5037, 0.5, 0.073], ["Ge", 0.7469, 0.7503, 0.074], ["Si", 0.1239, 0.3794, 0.0392], ["Ge", 0.3878, 0.1326, 0.0345], ["Si", 0.1288, 0.8702, 0.0376], ["Ge", 0.3846, 0.628, 0.0338], ["Si", 0.6303, 0.3728, 0.0377], ["Ge", 0.8826, 0.1263, 0.036], ["Si", 0.6179, 0.8777, 0.0384], ["Ge", 0.8831, 0.6316, 0.0367], ["Si", 0.9909, 0.2752, 0.0017], ["Ge", 0.2747, 0.9781, 0.0009], ["Si", 0.0266, 0.7351, 0.9995], ["Ge", 0.2316, 0.5161, 0.9988], ["Si", 0.5356, 0.2423, 0.9973], ["Ge", 0.729, 0.0154, 0.0012], ["Si", 0.4912, 0.7755, 0.998], ["Ge", 0.7747, 0.4813, 0.0011], ["Sr", 0.904, 0.7045, 0.677], ["O", 0.0492, 0.0006, 0.4058], ["Sr", 0.2221, 0.5425, 0.6899], ["Sr", 0.9672, 0.0517, 0.7689], ["Sr", 0.4024, 0.3827, 0.6183], ["O", 0.3612, 0.1652, 0.8929], ["O", 0.459, 0.1813, 0.6577], ["O", 0.3793, 0.3767, 0.377], ["O", 0.3114, 0.1782, 0.5686], ["O", 0.0623, 0.2501, 0.498], ["O", 0.9439, 0.3278, 0.58], ["Sr", 0.3295, 0.6785, 0.7919], ["O", 0.7057, 0.2164, 0.4169], ["Sr", 0.5263, 0.1382, 0.5214], ["O", 0.1735, 0.0315, 0.6447], ["O", 0.6866, 0.7614, 0.4151], ["O", 0.464, 0.6938, 0.5039], ["Sr", 0.6281, 0.2237, 0.7007], ["Sr", 0.0044, 0.4679, 0.4864], ["Sr", 0.7814, 0.7316, 0.9342], ["O", 0.0948, 0.0816, 0.8225], ["Sr", 0.6403, 0.6207, 0.6311], ["O", 0.719, 0.0283, 0.7158], ["O", 0.2878, 0.8621, 0.5719], ["Sr", 0.2259, 0.2525, 0.8485], ["O", 0.1408, 0.6984, 0.6439], ["Sr", 0.9467, 0.3993, 0.6662], ["O", 0.1118, 0.6222, 0.9869], ["O", 0.6808, 0.7238, 0.6943], ["O", 0.7206, 0.2788, 0.868], ["O", 0.3818, 0.1802, 0.8048], ["O", 0.854, 0.5513, 0.629], ["O", 0.9735, 0.8553, 0.7213], ["O", 0.4819, 0.3144, 0.9639], ["O", 0.6265, 0.1344, 0.9828], ["O", 0.2198, 0.4926, 0.4852], ["O", 0.892, 0.3743, 0.9873], ["Sr", 0.6934, 0.7242, 0.4804], ["O", 0.9944, 0.0056, 0.5613], ["Sr", 0.3813, 0.0327, 0.6145], ["O", 0.7435, 0.7617, 0.5483], ["O", 0.5822, 0.9826, 0.8791], ["Sr", 0.8054, 0.4308, 0.7615], ["Sr", 0.5148, 0.6076, 0.718], ["Sr", 0.7878, 0.5005, 0.8642], ["O", 0.2502, 0.4672, 0.8093], ["O", 0.1509, 0.7762, 0.8141], ["O", 0.7386, 0.5256, 0.9575], ["O", 0.9789, 0.5225, 0.7202], ["Sr", 0.2679, 0.3069, 0.513], ["O", 0.6991, 0.1332, 0.5622], ["Sr", 0.7239, 0.9825, 0.4377], ["Sr", 0.035, 0.793, 0.4341], ["Sr", 0.112, 0.2, 0.6021], ["O", 0.4398, 0.5585, 0.6572], ["O", 0.2972, 0.7029, 0.7289], ["O", 0.6407, 0.6394, 0.8857], ["O", 0.8636, 0.3853, 0.3924], ["Sr", 0.7075, 0.8526, 0.7533], ["O", 0.5755, 0.951, 0.4901], ["Sr", 0.8994, 0.1835, 0.5341], ["Sr", 0.0917, 0.3918, 0.7664], ["O", 0.0599, 0.3658, 0.877], ["Sr", 0.5008, 0.4978, 0.5302], ["Sr", 0.6447, 0.9112, 0.6664], ["Sr", 0.5283, 0.8337, 0.5458], ["Sr", 0.2548, 0.1995, 0.6895], ["O", 0.8656, 0.8566, 0.4696], ["O", 0.3912, 0.8746, 0.9836], ["O", 0.5959, 0.4087, 0.7396], ["Sr", 0.0032, 0.0122, 0.9491], ["Sr", 0.0026, 0.901, 0.8501], ["O", 0.311, 0.5276, 0.573], ["Sr", 0.5317, 0.1717, 0.8508], ["Sr", 0.9882, 0.7155, 0.773], ["O", 0.1621, 0.3608, 0.643], ["O", 0.779, 0.9628, 0.9598], ["O", 0.5564, 0.7208, 0.9637], ["Sr", 0.2659, 0.5096, 0.4257], ["O", 0.0236, 0.616, 0.5401], ["O", 0.1593, 0.0634, 0.7336], ["O", 0.8107, 0.2355, 0.6644], ["Sr", 0.924, 0.2205, 0.8475], ["Sr", 0.0857, 0.5634, 0.8484], ["O", 0.3676, 0.8856, 0.3837], ["O", 0.8677, 0.8838, 0.3828], ["Sr", 0.6752, 0.4122, 0.4492], ["Sr", 0.4067, 0.3608, 0.7725], ["Sr", 0.4462, 0.2111, 0.4337], ["O", 0.2358, 0.7208, 0.4141], ["O", 0.5259, 0.5068, 0.4115], ["Sr", 0.0885, 0.519, 0.5957], ["O", 0.5097, 0.3235, 0.4878], ["O", 0.2327, 0.2558, 0.4146], ["Sr", 0.9597, 0.8198, 0.5227], ["O", 0.937, 0.6218, 0.8953], ["O", 0.5402, 0.76, 0.7874], ["Sr", 0.3454, 0.7016, 0.6151], ["O", 0.0336, 0.533, 0.4157], ["Sr", 0.0199, 0.47, 0.9337], ["O", 0.0562, 0.2266, 0.9662], ["O", 0.8509, 0.8707, 0.8031], ["Sr", 0.7388, 0.2948, 0.605], ["O", 0.2539, 0.4655, 0.9547], ["O", 0.9184, 0.0448, 0.8917], ["O", 0.5383, 0.8441, 0.6137], ["Sr", 0.2622, 0.0124, 0.7891], ["Sr", 0.5363, 0.5278, 0.9341], ["Sr", 0.413, 0.9724, 0.918], ["O", 0.5242, 0.0231, 0.4096], ["Sr", 0.2085, 0.0067, 0.5313], ["Sr", 0.1291, 0.1185, 0.4513], ["O", 0.6048, 0.4604, 0.5866], ["Sr", 0.2753, 0.2478, 0.9466], ["Sr", 0.727, 0.109, 0.9125], ["O", 0.7763, 0.5162, 0.4949], ["Sr", 0.0771, 0.8769, 0.611], ["Sr", 0.8151, 0.5562, 0.559], ["Sr", 0.7733, 0.9426, 0.5836], ["Sr", 0.1787, 0.8696, 0.702], ["Sr", 0.6458, 0.8062, 0.8431], ["O", 0.9179, 0.2576, 0.7769], ["O", 0.2625, 0.3705, 0.7272], ["O", 0.1576, 0.854, 0.4872], ["O", 0.9731, 0.7996, 0.9651], ["Sr", 0.9113, 0.0452, 0.6842], ["O", 0.8577, 0.8986, 0.6407], ["O", 0.9174, 0.5367, 0.8076], ["O", 0.3273, 0.1016, 0.4804], ["Sr", 0.3918, 0.8802, 0.457], ["O", 0.231, 0.0254, 0.9576], ["Sr", 0.2419, 0.6698, 0.5215]]}, "definitions": "The barrier for holes is the channel's valence edge less the insulator's, and that for electrons is the insulator's conduction edge less the channel's. By our own rule, the glass's valence edge passes over one filled level for every 20 anions, which in oxides usually puts it 0.2 to 0.7 eV under the highest, and with nitrogen can put it further. Its conduction edge passes over up to as many empty levels that are spread over fewer than ten atoms.", "run_times": ["r²SCAN and HSE06 on the channel's crystal in our DFT code (8 atoms): 40 s on 16 vCPUs (AMD EPYC).", "melt, quench and vibrations of the glass with PET-MAD, 6 runs (100 atoms): 852 to 1,405 s each on 4 vCPUs (AMD EPYC, Intel Xeon).", "r²SCAN relaxation of the glass in our DFT code, 6 runs (100 atoms): 129 to 1,080 s each on 16 vCPUs (AMD EPYC, Intel Xeon).", "levels of the glass in our DFT code, once with HSE06 and twice with dielectric-dependent PBE0, 6 runs (100 atoms): 289 to 394 s each on 16 vCPUs (AMD EPYC, Intel Xeon).", "melt and quench of the insulator on the channel with PET-MAD, 10 runs (220 atoms): 510 to 1,125 s each on 16 vCPUs (AMD EPYC, Intel Xeon).", "r²SCAN relaxation of the stack in our DFT code, 10 runs (220 atoms): 192 to 528 s each on 16 vCPUs (AMD EPYC, Intel Xeon)."]}